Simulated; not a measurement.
{"formula": "Ba2WO3F4", "space_group": "Cc", "property": "point defect", "of": {"defect": "F on O's site", "site": ["O", "4a", 0.0583, 0.4077, 0.1783]}, "method": {"name": "HSE06 supercell at one k-point, with the atoms held where r²SCAN left them after a search in PBEsol, and corrected for its size", "program": "VASP 6.6.1, with our DFT code for the band gap and the permittivities, and pydefect 0.10.1 for the correction"}, "notes": ["Only the nearest neighbours are listed, so longer bonds may be left out.", "The remaining notes are on the crystal's structure and ground state.", "In a wide-gap oxide of Ti, V, Nb, Ta, Mo or W, the gap in r²SCAN is typically 0 to 15% below the measured edge of absorption, by our tests.", "With spin–orbit coupling a gap in r²SCAN is usually too narrow, so it needn't be nearer the real one than the gap without."], "caution": "Some of these results are doubtful; see the notes after them.", "values": {"host_band_gap_eV": 5.29, "stable_charges": [1, 0, -1], "transition_levels": [{"charges": "+1/0", "above_valence_band_eV": 3.73, "below_conduction_band_eV": 1.56}, {"charges": "0/-1", "above_valence_band_eV": 5.23, "below_conduction_band_eV": 0.06}]}, "structure": {"cell": {"a": 11.481, "b": 9.438, "c": 7.186, "beta": 126.06}, "sites": [["Ba", "4a", 0, 0.1181, 0], ["Ba", "4a", 0.2076, 0.3246, 0.6716], ["W", "4a", 0.3827, 0.031, 0.5483], ["O", "4a", 0.0583, 0.4077, 0.1783], ["O", "4a", 0.2833, 0.1835, 0.3929], ["O", "4a", 0.3674, 0.0607, 0.7919], ["F", "4a", 0.0022, 0.1507, 0.3785], ["F", "4a", 0.1886, 0.0834, 0.893], ["F", "4a", 0.32, 0.4628, 0.0567], ["F", "4a", 0.4619, 0.1664, 0.1905]], "relaxed_in": "r²SCAN", "starting_structure": "a calculated one from the Materials Project"}, "ground_state": {"method": "r²SCAN", "program": "our DFT code", "energy_above_hull_meV_per_atom": 0, "magnetic_order": "none"}, "notes_on_the_results": {"notes": ["Charges from +1 to −1 were calculated, in a supercell of 80 atoms whose images lie 11.5 Å apart. There, at one mean-value k-point, away from Γ, VASP relaxed eleven defect structures with PBEsol, and then, with r²SCAN, the best at each charge that the defect held. A relaxation stops, often at its first step in the second functional, once it is predicted to gain under 4 meV more in the first or 8 meV in the second, and that gain is counted. One that runs out of steps may have up to 50 meV left. The size correction (after Kumagai and Oba) uses a static permittivity of 10.4 to 19.5 by axis. Of three sites it is on the one that is lowest at a charge of +1, by 0.05 and 0.31 eV in PBEsol. Its other charges were started only there, and on another site its levels may differ.", "VASP then ran HSE06 on three of the defect's structures and on the perfect cell, with the atoms held. Those are the states that were stable in r²SCAN or might become so, and the hybrid hasn't tested any other charge. The valence-band top is the perfect cell's highest level, moved by r²SCAN's step from its k-point to the true top, and the gap of 5.3 eV is HSE06's by our DFT code. These values leave out spin–orbit coupling, which narrows the ground state's gap by 0.11 eV.", "As the Fermi level rises through the gap, the defect's charge goes from +1 to 0, then −1. (+1/0) lies 3.73 eV above the valence-band top and 1.56 eV below the conduction-band bottom. (0/−1) lies 5.23 eV above the valence-band top and 0.06 eV below the conduction-band bottom.", "Counting from the valence-band top, the study from r²SCAN's energies, in the same gap, has (+1/0) at 3.89 eV; (0/−1) at 4.98 eV.", "At a charge of +1, it has 1 W at 1.91 Å, where O had 1 W at 1.75 Å. At a charge of 0, with one unpaired electron and 77% of the atoms' spin on one W, it has 1 W at 1.97 Å, where O had 1 W at 1.75 Å. At a charge of −1, it has 1 W at 1.99 Å and 2 Ba at 2.85 to 2.89 Å, where O had 1 W at 1.75 Å and 2 Ba at 2.92 to 2.99 Å.", "At a charge of −1, HSE06 leaves a force of 0.9 eV/Å, net of any in the perfect cell, on an atom, so that state might gain up to some tenths of an eV by relaxing.", "The level (0/−1) lies so near the conduction-band bottom that the charge −1 may not be stable. In the study in r²SCAN, the last electron at a charge of −1 is bound hardly more deeply, if at all, than one that traps itself in the perfect crystal, which gains 0.74 eV with its self-interaction avoided. So it may belong or pass to the host, and that charge may not be stable. In such a compound of W, HSE06's gap may be too wide as well as too narrow, and the levels' depths err with it."], "on_the_method": {"known_error": "This sort of defect wasn't checked systematically, but donors' levels deeper than 0.1 eV were 0.3 eV from measured ones on average, and anion vacancies' 0.5 eV."}}, "run_times": {"this_property": ["Our DFT code, r²SCAN single point (20 atoms, 32 k-points): 19 s on 4 vCPUs (Intel Xeon).", "Our DFT code, HSE06 single point with band energies (20 atoms, 18 k-points, bands at 2 k-points): 53 s on 16 vCPUs (AMD EPYC).", "Our DFT code, r²SCAN single point with band energies (20 atoms, 60 k-points, bands at 4 k-points): 28 s on 4 vCPUs (Intel Xeon).", "Our DFT code, r²SCAN DFPT Γ-point phonons, permittivity and Born charges with their ground state (20 atoms, 32 k-points, further k-points of its own for the field's response): 57 s on 16 vCPUs (AMD EPYC).", "pydefect, finite-size charge corrections, 13 runs: 1 to 3 s each on 4 vCPUs, summing to 20 s.", "Its runs, timed or not, include those on the perfect crystal, and the semilocal search for the defect's structures."]}}